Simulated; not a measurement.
{"material": "amorphous Ga₁O₁.₂₉N₀.₁₄ on InAs", "family": "amorphous insulators on silicon, germanium and other cubic channels", "design": {"channel": "InAs", "host": "Ga", "guest": null, "share": 0.3, "nitrogen": 0.1}, "what": "one periodic stack of amorphous Ga₁O₁.₂₉N₀.₁₄ and InAs(001), with two interfaces", "formula": "Ga76In48As40N12O108", "method": "A stack is periodic, with two abrupt interfaces on InAs(001), and has no native oxide, interlayer, hydrogen or fixed charge. Both of the channel's faces end in In. The insulator has just enough extra anions to take the electrons of the faces' cut bonds. The insulator was melted and quenched between the faces by the learned potential PET-MAD, with every mass set to 25 u, under restraints that keep the channel whole, its back bonds free of anions, the anions apart and the film unpolarised. Then r²SCAN relaxed it for up to about eight steps at one k-point, with the channel's inner planes held, and lined up the two sides by the potentials at their atoms. The insulator's edges are medians over 6 cells of the glass alone, which PET-MAD quenched and r²SCAN relaxed. They are from PBE0 with 1/ε∞ of exact exchange, in one snapshot of PET-MAD's zero-point and 300 K vibrations. The channel's edges are HSE06's at r²SCAN's lattice, with the valence edge raised as spin–orbit coupling raises r²SCAN's. The code is our DFT code, but for the channel's lattice and spin–orbit shift and the glass's ε∞, which are VASP's.", "check_against_measurements": {"summary": "This method failed its check, against internal photoemission from one group on 12 channels and photoemission from seven groups on silicon. Between channels, a change in the insulator's conduction edge over the channel's valence edge was 0.68 eV off (root mean square), where 0.5 was allowed and predicting no change gives 0.70. A change of insulator was 0.69 eV off for electrons, against 0.64, and 0.87 for holes, against 0.92. Without silica, both were about twice as far off as predicting no change. Against internal photoemission, the conduction edges of insulators other than silica lay 0.5 eV too low on silicon, on average, and 0.5 eV too high on germanium. Barriers for holes were 0.7 eV too high on average, and Al₂O₃'s and HfO₂'s on silicon 0.9 to 2.3 eV too high. Nine of the alloy channels weren't compared, SiGe among them. The channel's gap, which the barrier for electrons subtracts, is unchecked, as are the density, the permittivity and the bonds.", "properties": {}}, "caveats": ["The potential feels no long-range field, and it sets where the ions near the interface end up, and so the interface's dipole. Melting eight pairs again in r²SCAN moved their mean barriers by up to 0.7 eV, and the standard errors leave that out.", "A stack has a gap if r²SCAN gives it over 0.3 eV at its one k-point. The others are averaged in, and the mean is unsound if they are the majority.", "By our own rule, a cell is partly crystallised if its cations' strongest Bragg peak is over half a perfect crystal's. Glassy ones have 0.15 to 0.4 of it, and some lie between.", "The hybrid's gaps of these glasses can miss those of real films by about 2 eV either way. Silica's is 9.9 eV against a measured 8.9 (Afanas'ev and Stesmans, 2000)."], "this_stack": {"electron_barrier_ev": 1.232, "hole_barrier_ev": 2.82, "r2scan_gap_at_one_k_point_ev": 1.177}, "mean_of_all_stacks": {"electron_barrier_ev": 1.185, "hole_barrier_ev": 2.867, "percent_with_a_gap": 100.0}, "partly_crystallised": false, "strongest_bragg_peak_of_the_cations": 0.161, "mean_atom_of_the_channel_faces": {"bonds_to_insulator_anions": 2.438, "bonds_to_insulator_cations": 0.5, "bonds_along_the_face": 0.125, "share_with_under_four_bonds": 0.062}, "largest_force_left_ev_angstrom": 0.058, "quench_ps": 15.0, "structure_from_learned_potential": {"lattice_angstrom": [[12.219, 0.0, 0.0], [0.0, 12.219, 0.0], [0.0, 0.0, 33.718]], "sites_fractional": [["In", 0.0616, 0.0456, 0.4567], ["In", 0.271, 0.2688, 0.4585], ["In", 0.0264, 0.5134, 0.4495], ["In", 0.2768, 0.7487, 0.4606], ["In", 0.5081, 0.9977, 0.4526], ["In", 0.7668, 0.2585, 0.4531], ["In", 0.4938, 0.4727, 0.4402], ["In", 0.7308, 0.7342, 0.4471], ["As", 0.1398, 0.3781, 0.4059], ["As", 0.3804, 0.1309, 0.4114], ["As", 0.1468, 0.8829, 0.4139], ["As", 0.3857, 0.6331, 0.4066], ["As", 0.6427, 0.3694, 0.4025], ["As", 0.8973, 0.1298, 0.4118], ["As", 0.6338, 0.8836, 0.4051], ["As", 0.8818, 0.6303, 0.4075], ["In", 0.0079, 0.2582, 0.3627], ["In", 0.2556, 0.006, 0.3634], ["In", 0.0107, 0.7636, 0.3648], ["In", 0.2559, 0.5074, 0.362], ["In", 0.5014, 0.248, 0.3616], ["In", 0.7638, 0.0119, 0.3634], ["In", 0.5064, 0.7572, 0.361], ["In", 0.7589, 0.5093, 0.3603], ["As", 0.125, 0.125, 0.3171], ["As", 0.375, 0.375, 0.3171], ["As", 0.125, 0.625, 0.3171], ["As", 0.375, 0.875, 0.3171], ["As", 0.625, 0.125, 0.3171], ["As", 0.875, 0.375, 0.3171], ["As", 0.625, 0.625, 0.3171], ["As", 0.875, 0.875, 0.3171], ["In", 0.0, 0.0, 0.2718], ["In", 0.25, 0.25, 0.2718], ["In", 0.0, 0.5, 0.2718], ["In", 0.25, 0.75, 0.2718], ["In", 0.5, 0.0, 0.2718], ["In", 0.75, 0.25, 0.2718], ["In", 0.5, 0.5, 0.2718], ["In", 0.75, 0.75, 0.2718], ["As", 0.125, 0.375, 0.2265], ["As", 0.375, 0.125, 0.2265], ["As", 0.125, 0.875, 0.2265], ["As", 0.375, 0.625, 0.2265], ["As", 0.625, 0.375, 0.2265], ["As", 0.875, 0.125, 0.2265], ["As", 0.625, 0.875, 0.2265], ["As", 0.875, 0.625, 0.2265], ["In", 0.0, 0.25, 0.1812], ["In", 0.25, 0.0, 0.1812], ["In", 0.0, 0.75, 0.1812], ["In", 0.25, 0.5, 0.1812], ["In", 0.5, 0.25, 0.1812], ["In", 0.75, 0.0, 0.1812], ["In", 0.5, 0.75, 0.1812], ["In", 0.75, 0.5, 0.1812], ["As", 0.125, 0.125, 0.1359], ["As", 0.375, 0.375, 0.1359], ["As", 0.125, 0.625, 0.1359], ["As", 0.375, 0.875, 0.1359], ["As", 0.625, 0.125, 0.1359], ["As", 0.875, 0.375, 0.1359], ["As", 0.625, 0.625, 0.1359], ["As", 0.875, 0.875, 0.1359], ["In", 0.9885, 0.0081, 0.0893], ["In", 0.2519, 0.2518, 0.0898], ["In", 0.9993, 0.5012, 0.0921], ["In", 0.2565, 0.7477, 0.0904], ["In", 0.5067, 0.9927, 0.0883], ["In", 0.7448, 0.2521, 0.0879], ["In", 0.5039, 0.4928, 0.0907], ["In", 0.7467, 0.7573, 0.0917], ["As", 0.1322, 0.3875, 0.0487], ["As", 0.3691, 0.1125, 0.0446], ["As", 0.1237, 0.8803, 0.0473], ["As", 0.384, 0.6225, 0.0451], ["As", 0.5996, 0.3534, 0.043], ["As", 0.863, 0.123, 0.0377], ["As", 0.6443, 0.8814, 0.0401], ["As", 0.8673, 0.6256, 0.0493], ["In", 0.9985, 0.2669, 0.007], ["In", 0.2128, 0.0201, 0.999], ["In", 0.0144, 0.7335, 0.01], ["In", 0.251, 0.5097, 0.9975], ["In", 0.4907, 0.1678, 0.9846], ["In", 0.7203, 0.0317, 0.9789], ["In", 0.5413, 0.7218, 0.0037], ["In", 0.7379, 0.4866, 0.0122], ["O", 0.1566, 0.5929, 0.8942], ["Ga", 0.476, 0.8053, 0.7784], ["O", 0.4397, 0.94, 0.8856], ["O", 0.9513, 0.1588, 0.6325], ["N", 0.3798, 0.1209, 0.7494], ["Ga", 0.5028, 0.5829, 0.8373], ["O", 0.392, 0.634, 0.513], ["Ga", 0.5206, 0.7763, 0.6049], ["Ga", 0.2497, 0.0511, 0.6158], ["Ga", 0.6329, 0.1917, 0.7121], ["Ga", 0.4898, 0.1708, 0.7879], ["O", 0.9298, 0.224, 0.761], ["O", 0.7229, 0.087, 0.6153], ["Ga", 0.6042, 0.4186, 0.76], ["Ga", 0.0611, 0.6351, 0.9336], ["O", 0.1438, 0.0071, 0.6612], ["Ga", 0.5994, 0.2669, 0.9183], ["O", 0.7859, 0.7818, 0.5713], ["O", 0.5241, 0.7689, 0.6594], ["O", 0.9464, 0.3676, 0.4819], ["O", 0.7297, 0.5688, 0.6418], ["Ga", 0.6637, 0.6395, 0.7836], ["O", 0.0461, 0.3297, 0.9498], ["Ga", 0.0583, 0.0998, 0.7605], ["O", 0.4596, 0.7863, 0.9526], ["O", 0.581, 0.0554, 0.805], ["O", 0.1224, 0.6181, 0.9828], ["O", 0.5588, 0.7154, 0.8111], ["Ga", 0.2304, 0.6498, 0.849], ["Ga", 0.8336, 0.5909, 0.8832], ["O", 0.1609, 0.1362, 0.5827], ["O", 0.4422, 0.4767, 0.6468], ["N", 0.5528, 0.0771, 0.6813], ["O", 0.6542, 0.1287, 0.4648], ["Ga", 0.1888, 0.4476, 0.5732], ["O", 0.543, 0.4049, 0.9374], ["Ga", 0.2124, 0.9377, 0.7085], ["Ga", 0.5295, 0.9674, 0.8451], ["Ga", 0.9367, 0.0222, 0.8419], ["Ga", 0.2748, 0.0735, 0.7957], ["N", 0.7494, 0.9155, 0.6803], ["O", 0.8685, 0.3971, 0.9904], ["Ga", 0.1815, 0.2652, 0.9454], ["Ga", 0.9176, 0.0436, 0.5448], ["O", 0.6544, 0.1938, 0.9622], ["O", 0.8322, 0.313, 0.909], ["O", 0.9692, 0.0494, 0.7134], ["O", 0.8052, 0.3305, 0.6042], ["Ga", 0.8693, 0.4544, 0.521], ["N", 0.7865, 0.8767, 0.7598], ["O", 0.5448, 0.0046, 0.9689], ["Ga", 0.032, 0.2792, 0.5143], ["O", 0.9466, 0.3885, 0.687], ["Ga", 0.0462, 0.4995, 0.8662], ["O", 0.2097, 0.6033, 0.7505], ["O", 0.5087, 0.2809, 0.6887], ["O", 0.1601, 0.8063, 0.6863], ["O", 0.2174, 0.4725, 0.6263], ["O", 0.4138, 0.9027, 0.8122], ["Ga", 0.7471, 0.9379, 0.5824], ["Ga", 0.9283, 0.7967, 0.5861], ["Ga", 0.9068, 0.2806, 0.8656], ["O", 0.5355, 0.4471, 0.5018], ["N", 0.1874, 0.9756, 0.7605], ["O", 0.9021, 0.5154, 0.8405], ["Ga", 0.4608, 0.1759, 0.6526], ["O", 0.3784, 0.0447, 0.5822], ["O", 0.8093, 0.6421, 0.7899], ["Ga", 0.0794, 0.6118, 0.779], ["Ga", 0.0507, 0.138, 0.6746], ["Ga", 0.3881, 0.9446, 0.5339], ["Ga", 0.4426, 0.9346, 0.9398], ["O", 0.0036, 0.9851, 0.7965], ["O", 0.9477, 0.1872, 0.5483], ["Ga", 0.4462, 0.416, 0.6979], ["O", 0.6106, 0.9087, 0.604], ["Ga", 0.0451, 0.2409, 0.597], ["O", 0.8048, 0.0778, 0.8235], ["O", 0.9572, 0.5711, 0.506], ["O", 0.7343, 0.1015, 0.7485], ["O", 0.199, 0.7859, 0.8224], ["Ga", 0.6743, 0.8364, 0.7187], ["O", 0.3392, 0.2174, 0.5219], ["O", 0.6439, 0.6011, 0.9732], ["Ga", 0.3936, 0.4808, 0.5161], ["Ga", 0.7176, 0.976, 0.7967], ["O", 0.3579, 0.9068, 0.6955], ["O", 0.5049, 0.0346, 0.5165], ["Ga", 0.3277, 0.5708, 0.6351], ["O", 0.9031, 0.9512, 0.5876], ["N", 0.0276, 0.7474, 0.7628], ["O", 0.0952, 0.5438, 0.684], ["O", 0.778, 0.4075, 0.7542], ["Ga", 0.8773, 0.7463, 0.7563], ["O", 0.7856, 0.5311, 0.5589], ["Ga", 0.3084, 0.8692, 0.8512], ["O", 0.4063, 0.7135, 0.7451], ["O", 0.0812, 0.9917, 0.9326], ["O", 0.117, 0.2686, 0.6477], ["Ga", 0.8306, 0.9922, 0.719], ["O", 0.6073, 0.4723, 0.7091], ["Ga", 0.7704, 0.86, 0.8865], ["O", 0.9947, 0.7703, 0.9476], ["Ga", 0.6252, 0.3631, 0.5331], ["O", 0.7134, 0.4959, 0.8886], ["O", 0.4326, 0.4593, 0.7507], ["O", 0.1366, 0.1773, 0.7194], ["Ga", 0.9166, 0.4049, 0.9395], ["Ga", 0.8047, 0.2053, 0.6324], ["O", 0.3884, 0.1581, 0.8293], ["Ga", 0.6471, 0.0999, 0.5172], ["O", 0.5739, 0.6728, 0.5705], ["Ga", 0.0821, 0.6544, 0.5197], ["O", 0.3192, 0.1278, 0.6618], ["O", 0.4268, 0.8505, 0.4821], ["N", 0.0759, 0.3564, 0.5605], ["Ga", 0.3905, 0.4227, 0.9265], ["O", 0.2876, 0.3543, 0.6982], ["Ga", 0.7054, 0.5825, 0.6937], ["O", 0.4576, 0.1991, 0.9227], ["O", 0.1471, 0.1699, 0.9864], ["Ga", 0.1243, 0.2187, 0.8522], ["O", 0.1366, 0.639, 0.4685], ["Ga", 0.8618, 0.4923, 0.7888], ["Ga", 0.1039, 0.8642, 0.787], ["O", 0.6719, 0.9101, 0.8485], ["N", 0.2198, 0.1927, 0.8962], ["O", 0.3173, 0.7442, 0.8823], ["Ga", 0.3684, 0.2312, 0.8784], ["O", 0.0245, 0.9791, 0.5137], ["Ga", 0.3049, 0.6945, 0.5548], ["Ga", 0.1731, 0.6633, 0.7018], ["O", 0.3145, 0.6423, 0.6823], ["Ga", 0.1014, 0.8647, 0.6387], ["O", 0.4477, 0.2476, 0.6051], ["N", 0.9526, 0.539, 0.9141], ["O", 0.3601, 0.5611, 0.9477], ["O", 0.9871, 0.1499, 0.8633], ["Ga", 0.1577, 0.3987, 0.6702], ["N", 0.1323, 0.1871, 0.4866], ["O", 0.76, 0.7154, 0.8898], ["O", 0.2889, 0.3637, 0.9621], ["Ga", 0.8017, 0.1947, 0.7884], ["O", 0.1318, 0.553, 0.824], ["O", 0.224, 0.7805, 0.5204], ["Ga", 0.6493, 0.9918, 0.65], ["Ga", 0.4637, 0.3962, 0.6017], ["Ga", 0.7121, 0.6647, 0.5488], ["O", 0.1568, 0.1731, 0.8017], ["O", 0.9926, 0.7709, 0.6327], ["N", 0.616, 0.4971, 0.8095], ["O", 0.7622, 0.0171, 0.5342], ["O", 0.7533, 0.3563, 0.5061], ["Ga", 0.7368, 0.4597, 0.6073], ["O", 0.1836, 0.9094, 0.5948], ["O", 0.9176, 0.8992, 0.8723], ["Ga", 0.2841, 0.2045, 0.7113], ["Ga", 0.6852, 0.3934, 0.8481], ["Ga", 0.9555, 0.5283, 0.7047], ["O", 0.3525, 0.4381, 0.5658], ["O", 0.3689, 0.3808, 0.8758], ["Ga", 0.963, 0.9068, 0.9266], ["Ga", 0.409, 0.7602, 0.6917], ["O", 0.5445, 0.8974, 0.7422], ["O", 0.4335, 0.8191, 0.5579], ["O", 0.8079, 0.9364, 0.9355], ["Ga", 0.5122, 0.7376, 0.5158], ["O", 0.0283, 0.7757, 0.5462], ["O", 0.8494, 0.6332, 0.7108], ["O", 0.3408, 0.4235, 0.4693], ["O", 0.2481, 0.9898, 0.5188], ["Ga", 0.4442, 0.167, 0.5564], ["O", 0.9881, 0.5033, 0.7594], ["O", 0.2275, 0.9951, 0.8528], ["O", 0.6077, 0.2779, 0.8652], ["O", 0.0453, 0.3488, 0.8583], ["O", 0.5944, 0.2638, 0.7638], ["Ga", 0.6106, 0.5377, 0.9256], ["Ga", 0.8645, 0.3111, 0.7209], ["Ga", 0.2031, 0.0375, 0.9056], ["O", 0.3005, 0.9876, 0.946], ["O", 0.5121, 0.6089, 0.891], ["Ga", 0.4552, 0.0082, 0.7181], ["Ga", 0.4011, 0.6818, 0.9202], ["O", 0.1868, 0.5878, 0.5528], ["O", 0.5855, 0.2184, 0.5429], ["O", 0.806, 0.3137, 0.8246], ["O", 0.5993, 0.4236, 0.5824], ["O", 0.3601, 0.596, 0.8198], ["Ga", 0.3512, 0.5785, 0.7646], ["N", 0.6536, 0.7002, 0.498], ["Ga", 0.1344, 0.8936, 0.5406], ["O", 0.3572, 0.6856, 0.6046], ["O", 0.7623, 0.2388, 0.6871], ["O", 0.6446, 0.6879, 0.7302], ["Ga", 0.2143, 0.1346, 0.531]]}, "structure_after_r2scan": {"lattice_angstrom": [[12.219, 0.0, 0.0], [0.0, 12.219, 0.0], [0.0, 0.0, 33.718]], "sites_fractional": [["In", 0.0535, 0.0386, 0.4568], ["In", 0.2642, 0.2607, 0.4593], ["In", 0.0169, 0.5058, 0.4492], ["In", 0.2676, 0.7409, 0.4601], ["In", 0.502, 0.9918, 0.453], ["In", 0.76, 0.2512, 0.4536], ["In", 0.4909, 0.4686, 0.4415], ["In", 0.7259, 0.7298, 0.4481], ["As", 0.1368, 0.3739, 0.4065], ["As", 0.376, 0.1262, 0.4118], ["As", 0.1411, 0.8781, 0.4139], ["As", 0.3838, 0.6286, 0.4072], ["As", 0.639, 0.3654, 0.4032], ["As", 0.8923, 0.1256, 0.4119], ["As", 0.6309, 0.8804, 0.4058], ["As", 0.8766, 0.6271, 0.4078], ["In", 0.005, 0.255, 0.3632], ["In", 0.2521, 0.0021, 0.3637], ["In", 0.007, 0.7596, 0.365], ["In", 0.2533, 0.5044, 0.3624], ["In", 0.4979, 0.2447, 0.3622], ["In", 0.7605, 0.0085, 0.3636], ["In", 0.504, 0.7542, 0.3615], ["In", 0.7547, 0.5053, 0.3607], ["As", 0.125, 0.125, 0.3171], ["As", 0.375, 0.375, 0.3171], ["As", 0.125, 0.625, 0.3171], ["As", 0.375, 0.875, 0.3171], ["As", 0.625, 0.125, 0.3171], ["As", 0.875, 0.375, 0.3171], ["As", 0.625, 0.625, 0.3171], ["As", 0.875, 0.875, 0.3171], ["In", 0.0, 0.0, 0.2718], ["In", 0.25, 0.25, 0.2718], ["In", 0.0, 0.5, 0.2718], ["In", 0.25, 0.75, 0.2718], ["In", 0.5, 0.0, 0.2718], ["In", 0.75, 0.25, 0.2718], ["In", 0.5, 0.5, 0.2718], ["In", 0.75, 0.75, 0.2718], ["As", 0.125, 0.375, 0.2265], ["As", 0.375, 0.125, 0.2265], ["As", 0.125, 0.875, 0.2265], ["As", 0.375, 0.625, 0.2265], ["As", 0.625, 0.375, 0.2265], ["As", 0.875, 0.125, 0.2265], ["As", 0.625, 0.875, 0.2265], ["As", 0.875, 0.625, 0.2265], ["In", 0.0, 0.25, 0.1812], ["In", 0.25, 0.0, 0.1812], ["In", 0.0, 0.75, 0.1812], ["In", 0.25, 0.5, 0.1812], ["In", 0.5, 0.25, 0.1812], ["In", 0.75, 0.0, 0.1812], ["In", 0.5, 0.75, 0.1812], ["In", 0.75, 0.5, 0.1812], ["As", 0.125, 0.125, 0.1359], ["As", 0.375, 0.375, 0.1359], ["As", 0.125, 0.625, 0.1359], ["As", 0.375, 0.875, 0.1359], ["As", 0.625, 0.125, 0.1359], ["As", 0.875, 0.375, 0.1359], ["As", 0.625, 0.625, 0.1359], ["As", 0.875, 0.875, 0.1359], ["In", 0.9854, 0.009, 0.0889], ["In", 0.2506, 0.2527, 0.09], ["In", 0.9962, 0.503, 0.0921], ["In", 0.2571, 0.7457, 0.0904], ["In", 0.5048, 0.993, 0.0882], ["In", 0.7424, 0.2524, 0.0872], ["In", 0.5034, 0.4927, 0.0905], ["In", 0.746, 0.7574, 0.0914], ["As", 0.1242, 0.3823, 0.049], ["As", 0.3608, 0.1079, 0.045], ["As", 0.1181, 0.8738, 0.0483], ["As", 0.3748, 0.6149, 0.0446], ["As", 0.5918, 0.3484, 0.043], ["As", 0.8531, 0.1159, 0.0373], ["As", 0.6356, 0.8758, 0.0392], ["As", 0.861, 0.6223, 0.0484], ["In", 0.988, 0.2617, 0.0081], ["In", 0.2022, 0.0144, 0.0001], ["In", 0.0081, 0.7298, 0.0095], ["In", 0.2376, 0.5005, 0.997], ["In", 0.4734, 0.1543, 0.9828], ["In", 0.703, 0.0204, 0.9784], ["In", 0.5294, 0.7147, 0.0032], ["In", 0.7283, 0.4836, 0.0124], ["O", 0.1371, 0.5792, 0.894], ["Ga", 0.4552, 0.7908, 0.7783], ["O", 0.4191, 0.9255, 0.8854], ["O", 0.9346, 0.1461, 0.6322], ["N", 0.359, 0.1054, 0.7492], ["Ga", 0.4801, 0.5675, 0.8373], ["O", 0.3821, 0.6264, 0.5123], ["Ga", 0.5067, 0.7633, 0.605], ["Ga", 0.235, 0.0394, 0.6151], ["Ga", 0.6121, 0.1758, 0.7121], ["Ga", 0.4683, 0.1559, 0.7877], ["O", 0.9092, 0.2117, 0.7606], ["O", 0.7087, 0.0722, 0.6161], ["Ga", 0.5843, 0.4031, 0.7602], ["Ga", 0.0424, 0.6226, 0.9337], ["O", 0.1242, 0.9931, 0.6616], ["Ga", 0.5822, 0.2556, 0.9178], ["O", 0.7734, 0.7713, 0.571], ["O", 0.5066, 0.7572, 0.6597], ["O", 0.9375, 0.3587, 0.4815], ["O", 0.711, 0.5574, 0.6421], ["Ga", 0.6409, 0.624, 0.7835], ["O", 0.0337, 0.3243, 0.9504], ["Ga", 0.0392, 0.0863, 0.7603], ["O", 0.4402, 0.7747, 0.9529], ["O", 0.5588, 0.0411, 0.8054], ["O", 0.1087, 0.6096, 0.9823], ["O", 0.5369, 0.7008, 0.8109], ["Ga", 0.2091, 0.6367, 0.8489], ["Ga", 0.8141, 0.5775, 0.883], ["O", 0.1477, 0.1278, 0.5829], ["O", 0.4271, 0.463, 0.6467], ["N", 0.5331, 0.0617, 0.6812], ["O", 0.6478, 0.1205, 0.4656], ["Ga", 0.1763, 0.4377, 0.5722], ["O", 0.5261, 0.393, 0.9374], ["Ga", 0.1913, 0.9228, 0.7086], ["Ga", 0.5092, 0.9505, 0.845], ["Ga", 0.9172, 0.009, 0.8418], ["Ga", 0.2537, 0.0599, 0.7957], ["N", 0.7308, 0.9023, 0.6812], ["O", 0.8565, 0.3895, 0.9912], ["Ga", 0.1658, 0.255, 0.9447], ["Ga", 0.906, 0.033, 0.545], ["O", 0.6373, 0.1809, 0.9615], ["O", 0.8159, 0.299, 0.9107], ["O", 0.9493, 0.0369, 0.7137], ["O", 0.7887, 0.3175, 0.6047], ["Ga", 0.861, 0.4455, 0.5211], ["N", 0.7652, 0.8635, 0.7602], ["O", 0.5271, 0.9914, 0.9677], ["Ga", 0.0213, 0.2692, 0.5139], ["O", 0.9107, 0.3793, 0.6856], ["Ga", 0.0262, 0.4867, 0.866], ["O", 0.1888, 0.5908, 0.7494], ["O", 0.4912, 0.2667, 0.6884], ["O", 0.1387, 0.7913, 0.6865], ["O", 0.203, 0.4627, 0.6256], ["O", 0.393, 0.8878, 0.8121], ["Ga", 0.7352, 0.9271, 0.5831], ["Ga", 0.9165, 0.7853, 0.5842], ["Ga", 0.887, 0.2677, 0.8664], ["O", 0.5297, 0.4436, 0.503], ["N", 0.1664, 0.9619, 0.7606], ["O", 0.8815, 0.5013, 0.8402], ["Ga", 0.4428, 0.1619, 0.6522], ["O", 0.3653, 0.0343, 0.5825], ["O", 0.7864, 0.6279, 0.7899], ["Ga", 0.0589, 0.5982, 0.7781], ["Ga", 0.0319, 0.1236, 0.6744], ["Ga", 0.3779, 0.9353, 0.5337], ["Ga", 0.423, 0.9223, 0.9395], ["O", 0.9832, 0.9722, 0.7963], ["O", 0.936, 0.177, 0.5478], ["Ga", 0.4304, 0.4022, 0.6976], ["O", 0.5979, 0.8943, 0.6042], ["Ga", 0.0296, 0.2308, 0.5968], ["O", 0.7851, 0.0636, 0.8238], ["O", 0.9484, 0.562, 0.5064], ["O", 0.7141, 0.0874, 0.7496], ["O", 0.1774, 0.7737, 0.823], ["Ga", 0.6539, 0.8229, 0.7189], ["O", 0.3287, 0.2089, 0.5225], ["O", 0.629, 0.5924, 0.9724], ["Ga", 0.3861, 0.4735, 0.5163], ["Ga", 0.6962, 0.9641, 0.7966], ["O", 0.3368, 0.8924, 0.6953], ["O", 0.4951, 0.0287, 0.5181], ["Ga", 0.3156, 0.5586, 0.6338], ["O", 0.8925, 0.9396, 0.5878], ["N", 0.005, 0.7345, 0.764], ["O", 0.0757, 0.5263, 0.6838], ["O", 0.7556, 0.3916, 0.756], ["Ga", 0.8553, 0.733, 0.757], ["O", 0.7756, 0.5206, 0.5595], ["Ga", 0.288, 0.8557, 0.8513], ["O", 0.3847, 0.7002, 0.7448], ["O", 0.0614, 0.9819, 0.9306], ["O", 0.0959, 0.2598, 0.6481], ["Ga", 0.811, 0.9792, 0.72], ["O", 0.59, 0.4583, 0.7094], ["Ga", 0.7518, 0.847, 0.8861], ["O", 0.9794, 0.7604, 0.9474], ["Ga", 0.6169, 0.3555, 0.5338], ["O", 0.6948, 0.4821, 0.8884], ["O", 0.413, 0.4476, 0.7499], ["O", 0.118, 0.1633, 0.719], ["Ga", 0.9011, 0.3932, 0.9398], ["Ga", 0.7882, 0.1927, 0.6329], ["O", 0.3668, 0.1482, 0.8287], ["Ga", 0.6384, 0.0932, 0.518], ["O", 0.5624, 0.6625, 0.5701], ["Ga", 0.0731, 0.646, 0.519], ["O", 0.3007, 0.1153, 0.661], ["O", 0.4198, 0.8454, 0.4826], ["N", 0.0616, 0.3478, 0.5604], ["Ga", 0.3741, 0.4108, 0.9264], ["O", 0.272, 0.3397, 0.6975], ["Ga", 0.6861, 0.5701, 0.6937], ["O", 0.4402, 0.187, 0.9215], ["O", 0.1324, 0.1606, 0.9861], ["Ga", 0.1043, 0.2067, 0.8519], ["O", 0.1281, 0.6309, 0.4681], ["Ga", 0.842, 0.4804, 0.7885], ["Ga", 0.0826, 0.8508, 0.7872], ["O", 0.6519, 0.8964, 0.8486], ["N", 0.2016, 0.1826, 0.8955], ["O", 0.2981, 0.7302, 0.8821], ["Ga", 0.3502, 0.2211, 0.8777], ["O", 0.014, 0.9711, 0.5136], ["Ga", 0.2954, 0.6855, 0.5541], ["Ga", 0.1549, 0.6471, 0.7], ["O", 0.2964, 0.6291, 0.681], ["Ga", 0.0853, 0.8523, 0.6381], ["O", 0.436, 0.2353, 0.605], ["N", 0.9338, 0.5275, 0.9138], ["O", 0.3431, 0.5493, 0.9474], ["O", 0.9674, 0.137, 0.863], ["Ga", 0.1463, 0.3869, 0.669], ["N", 0.1239, 0.1793, 0.4867], ["O", 0.742, 0.7026, 0.8898], ["O", 0.2747, 0.3507, 0.962], ["Ga", 0.7841, 0.181, 0.789], ["O", 0.11, 0.5412, 0.8235], ["O", 0.2142, 0.7722, 0.5202], ["Ga", 0.6321, 0.9775, 0.6502], ["Ga", 0.4516, 0.3837, 0.6015], ["Ga", 0.7003, 0.6531, 0.5488], ["O", 0.1354, 0.1593, 0.8015], ["O", 0.9818, 0.7536, 0.6302], ["N", 0.5935, 0.4831, 0.8094], ["O", 0.7512, 0.0072, 0.535], ["O", 0.7452, 0.3474, 0.5071], ["Ga", 0.7245, 0.449, 0.6075], ["O", 0.1695, 0.8996, 0.5949], ["O", 0.8989, 0.8842, 0.8713], ["Ga", 0.2654, 0.1899, 0.711], ["Ga", 0.6653, 0.3813, 0.8474], ["Ga", 0.9344, 0.5149, 0.704], ["O", 0.3414, 0.4288, 0.5656], ["O", 0.3533, 0.371, 0.8754], ["Ga", 0.945, 0.8949, 0.9253], ["Ga", 0.39, 0.747, 0.6914], ["O", 0.5238, 0.8833, 0.7423], ["O", 0.4219, 0.8095, 0.5579], ["O", 0.7898, 0.9251, 0.9346], ["Ga", 0.5025, 0.7299, 0.5154], ["O", 0.0168, 0.7676, 0.5443], ["O", 0.8297, 0.6215, 0.711], ["O", 0.337, 0.4142, 0.4694], ["O", 0.2376, 0.9815, 0.5191], ["Ga", 0.4344, 0.1554, 0.556], ["O", 0.9671, 0.4899, 0.7586], ["O", 0.2095, 0.983, 0.8525], ["O", 0.5873, 0.2666, 0.8647], ["O", 0.0254, 0.3361, 0.8584], ["O", 0.5711, 0.2491, 0.7636], ["Ga", 0.5932, 0.5259, 0.9255], ["Ga", 0.8404, 0.298, 0.7211], ["Ga", 0.1852, 0.0279, 0.9052], ["O", 0.2829, 0.9798, 0.946], ["O", 0.4936, 0.596, 0.8908], ["Ga", 0.4345, 0.9933, 0.7177], ["Ga", 0.3838, 0.6701, 0.92], ["O", 0.1766, 0.5787, 0.5524], ["O", 0.5755, 0.2116, 0.5431], ["O", 0.7856, 0.298, 0.8257], ["O", 0.587, 0.4148, 0.5829], ["O", 0.3381, 0.5817, 0.8193], ["Ga", 0.3298, 0.5649, 0.7642], ["N", 0.6436, 0.6905, 0.4978], ["Ga", 0.1239, 0.8849, 0.5401], ["O", 0.3475, 0.6738, 0.604], ["O", 0.742, 0.2208, 0.6874], ["O", 0.6238, 0.6739, 0.7302], ["Ga", 0.2037, 0.1263, 0.5313]]}, "definitions": "The barrier for holes is the channel's valence edge less the insulator's, and that for electrons is the insulator's conduction edge less the channel's. By our own rule, the glass's valence edge passes over one filled level for every 20 anions, which in oxides usually puts it 0.2 to 0.7 eV under the highest, and with nitrogen can put it further. Its conduction edge passes over up to as many empty levels that are spread over fewer than ten atoms.", "run_times": ["r²SCAN and HSE06 on the channel's crystal in our DFT code (8 atoms): 52 s on 16 vCPUs (AMD EPYC).", "melt, quench and vibrations of the glass with PET-MAD, 6 runs (124 atoms): 2,705 to 3,780 s each on 4 vCPUs (AMD EPYC).", "r²SCAN relaxation of the glass in our DFT code, 6 runs (124 atoms): 162 to 2,187 s each on 16 vCPUs (AMD EPYC, Intel Xeon).", "levels of the glass in our DFT code, once with HSE06 and twice with dielectric-dependent PBE0, 6 runs (124 atoms): 413 to 1,172 s each on 16 vCPUs (AMD EPYC, Intel Xeon).", "melt and quench of the insulator on the channel with PET-MAD, 10 runs (284 atoms): 1,095 to 2,236 s each on 16 vCPUs (AMD EPYC, Intel Xeon).", "r²SCAN relaxation of the stack in our DFT code, 10 runs (284 atoms): 265 to 1,546 s each on 16 vCPUs (AMD EPYC, Intel Xeon)."]}